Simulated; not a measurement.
{"formula": "FePaMoO6", "space_group": "P-31c", "property": "magnetic ground state among collinear orders", "method": {"name": "r²SCAN+U (U = 2.5 eV on Fe and 2.7 eV on Mo)", "program": "dft", "known_error": "On oxides and halides with a U in our tests, it told rightly whether a magnet has a net moment or is an antiferromagnet in 158 of 184, missed measured ordered moments by 0.3 μB on average, and gave an order to 10 of 11 that really have none."}, "notes": ["The moments are spins alone, and a site's is that within a sphere whose radius is about 0.4 of its atom's shortest bond. That holds only a third to three quarters of a 4d or 5d ion's spin.", "The values with spin–orbit coupling rest on a further run, with no atom moved and the spins started along c. All the others leave it out.", "Few compounds of Pa have been made, so a missing competing phase is likelier than usual.", "The gap in r²SCAN+U may be too narrow, but a U on Mo or W can also open a gap in a crystal that is really a metal."], "caution": "Some of these results are doubtful; see the notes after them.", "values": {"magnetic_order": "ferrimagnetic", "kind_of_order_is_decided_in_this_method": true, "net_moment_μB_per_formula_unit": 3.0, "magnetisation_T": 0.32, "site_moments_μB": {"Fe": 4.02, "Pa": -0.03, "Mo": -1.0, "O": 0.07}, "with_spin_orbit": {"sizes_of_spin_moments_μB": {"Fe": 4.01, "Mo": 1.0}, "net_spin_moment_μB_per_formula_unit": 3.0}, "without_it_on_the_same_k_points": {"sizes_of_spin_moments_μB": {"Fe": 4.02, "Mo": 1.0}, "net_spin_moment_μB_per_formula_unit": 3.0}, "list_of_orders": [{"order": "the ground state's order (spins opposed in all of the Fe–Mo pairs at 3.81 Å and all at 6.60 Å)", "energy_meV_per_magnetic_atom": -162}, {"order": "spins opposed in 3/4 of the Fe–Mo pairs at 3.81 Å and 3/4 at 6.60 Å", "energy_meV_per_magnetic_atom": -126}, {"order": "spins opposed in 2/3 of the Fe–Mo pairs at 3.81 Å and none at 6.60 Å", "energy_meV_per_magnetic_atom": -116}, {"order": "spins opposed in 7/12 of the Fe–Mo pairs at 3.81 Å and 5/12 at 6.60 Å", "energy_meV_per_magnetic_atom": -106}, {"order": "parallel spins", "energy_meV_per_magnetic_atom": 0}]}, "structure": {"cell": {"a": 5.39, "c": 8.731}, "sites": [["Fe", "2b", 0, 0, 0], ["Pa", "2c", "1/3", "2/3", 0.25], ["Mo", "2d", "2/3", "1/3", 0.25], ["O", "12i", 0.0221, 0.3404, 0.6261]], "relaxed_in": "r²SCAN+U (U = 2.5 eV on Fe and 2.7 eV on Mo)", "starting_structure": "a calculated one from the Alexandria database"}, "ground_state": {"method": "r²SCAN+U", "program": "dft", "energy_above_hull_meV_per_atom": 201}, "notes_on_the_results": {"notes": ["By their coarse meshes of k-points, the list's energies can be several meV off.", "Spins are opposed in all of the Fe–Mo pairs at 3.80 Å and in none of the Fe–Fe pairs at 4.37 Å.", "This is the lowest state found from 13 collinear starts. The list's distances and energies, per Fe or Mo atom, are from rougher runs with fewer k-points, on the structure relaxed from parallel spins. With the two compared states relaxed and with the full k-points, this state lies 171 meV per Fe or Mo atom below parallel spins. The list leaves out further states, from −106 up.", "The electrons with a U may settle in several states, and this is the lowest that a search found in this cell."]}}